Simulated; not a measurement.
{"formula": "Sb6O7(SO4)2", "space_group": "Ccc2", "property": "elastic stiffness", "method": {"name": "r²SCAN, from the stresses under strains of about 1% with the atoms relaxed, at 0 K", "program": "dft", "known_error": "In our tests of r²SCAN on semiconductors and insulators without moments, the bulk modulus was typically 6% from the measured one (167 crystals), and the shear modulus 4%, mostly too high (57)."}, "notes": ["The constants are the independent ones, in Voigt's notation, with x along a and y in the plane of a and b.", "The first three moduli are a polycrystal's, as Hill's means of Reuss's and Voigt's bounds, and they give the sound speeds and the Debye temperature. The hydrostatic bulk modulus is a single crystal's, in the limit of zero pressure. The minimum conductivity is Cahill's estimate of what vibrations alone would carry in the same solid fully disordered, at high temperature, and isn't the crystal's.", "An elastically stable crystal can still have unstable vibrations.", "The values leave out spin–orbit coupling.", "The remaining notes are on the crystal's structure and ground state.", "The gap in r²SCAN is typically 20 to 30% too narrow, by our tests."], "structure": {"cell": {"a": 12.192, "b": 18.908, "c": 5.911}, "sites": [["Sb", "8d", 0.0905, 0.2084, 0], ["Sb", "8d", 0.1081, 0.0663, 0.366], ["Sb", "8d", 0.1901, 0.4343, 0.9782], ["O", "4a", 0, 0, 0.225], ["O", "8d", 0.0075, 0.1656, 0.2669], ["O", "8d", 0.0566, 0.2863, 0.5877], ["O", "8d", 0.077, 0.414, 0.5368], ["O", "8d", 0.1531, 0.1025, 0.046], ["O", "8d", 0.1906, 0.332, 0.3209], ["O", "8d", 0.2175, 0.3463, 0.7245], ["O", "8d", 0.24, 0.0012, 0.2562], ["S", "8d", 0.1328, 0.3458, 0.5343]], "relaxed_in": "r²SCAN", "starting_structure": "a measured one from the Crystallography Open Database"}, "values": {"bulk_modulus_GPa": 41.4, "shear_modulus_GPa": 23.9, "young_modulus_GPa": 60.1, "poisson_ratio": 0.26, "elastically_stable": true, "elastic_constants_GPa": {"C11": 61.4, "C12": 33.5, "C13": 25.7, "C22": 63.5, "C23": 26.3, "C33": 77.0, "C44": 29.0, "C55": 22.8, "C66": 33.8}, "density_g_per_cm3": 5.04, "hydrostatic_bulk_modulus_GPa": 41.4, "bulk_modulus_bounds_GPa": [41.4, 41.4], "shear_modulus_bounds_GPa": [22.9, 24.9], "universal_anisotropy_index": 0.43, "bulk_over_shear_modulus": 1.73, "young_moduli_along_x_y_z_GPa": [41.6, 42.9, 62.9], "linear_compressibilities_along_x_y_z_per_TPa": [8.84, 8.07, 7.28], "longitudinal_sound_speed_km_per_s": 3.81, "transverse_sound_speed_km_per_s": 2.18, "mean_sound_speed_km_per_s": 2.42, "debye_temperature_K": 293, "minimum_lattice_thermal_conductivity_W_per_m_K": 0.75}, "ground_state": {"method": "r²SCAN", "program": "dft", "energy_above_hull_meV_per_atom": 0, "magnetic_order": "none"}, "run_times": {"this_property": ["r²SCAN relaxation in a fixed cell for the elastic constants, 7 runs (46 atoms, 32 k-points): from 47 s (5 steps) to 2.7 min (9 steps) on 16 vCPUs, summing to 11 min."]}}